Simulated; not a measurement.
{"formula": "C10H18N2O7", "space_group": "Pc", "property": "Bader charges", "method": {"name": "r²SCAN+rVV10, with Bader's analysis of the density", "program": "our DFT code", "known_error": "In our tests on over 100 crystals, our DFT code's and VASP's mean charges of an element differed by 0.01 e in the median, and by about 0.3 e at most, in perchlorates, where our DFT code's match a calculation with all the electrons."}, "notes": ["Sites are numbered by element in the order of the structure's list, and are given only where an element's atoms differ by 0.05 e or more.", "A Bader charge is not an oxidation state: in a salt it's usually smaller, and in an alloy it also counts how the atoms share the space.", "Our own script averages the atoms' charges, and gives any maximum of the density on a bond between two like atoms of a non-metal or metalloid to those atoms.", "The remaining notes are on the crystal's structure and ground state.", "The gap in r²SCAN+rVV10 is typically 20 to 30% too narrow, by our tests."], "structure": {"cell": {"a": 7.043, "b": 8.059, "c": 10.266, "beta": 105.71}, "sites": [["C", "2a", 0, 0.0201, 0], ["C", "2a", 0.0964, 0.1317, 0.9198], ["C", "2a", 0.2493, 0.4444, 0.1336], ["C", "2a", 0.2821, 0.3743, 0.2753], ["C", "2a", 0.4901, 0.0973, 0.7612], ["C", "2a", 0.516, 0.2171, 0.4533], ["C", "2a", 0.6304, 0.4606, 0.3422], ["C", "2a", 0.6625, 0.1207, 0.8877], ["C", "2a", 0.7229, 0.152, 0.509], ["C", "2a", 0.7851, 0.4278, 0.2666], ["H", "2a", 0.0358, 0.2576, 0.91], ["H", "2a", 0.0817, 0.0963, 0.5235], ["H", "2a", 0.1575, 0.1217, 0.748], ["H", "2a", 0.1841, 0.268, 0.2721], ["H", "2a", 0.252, 0.1407, 0.9763], ["H", "2a", 0.2522, 0.4659, 0.3457], ["H", "2a", 0.4065, 0.1181, 0.4301], ["H", "2a", 0.4816, 0.2972, 0.5295], ["H", "2a", 0.5169, 0.2351, 0.2554], ["H", "2a", 0.5453, 0.4292, 0.8023], ["H", "2a", 0.6121, 0.1566, 0.9754], ["H", "2a", 0.7008, 0.4813, 0.4495], ["H", "2a", 0.7321, 0.0913, 0.6051], ["H", "2a", 0.7519, 0.2214, 0.8648], ["H", "2a", 0.7993, 0.0892, 0.3356], ["H", "2a", 0.8312, 0.2516, 0.5279], ["H", "2a", 0.9914, 0.0786, 0.0939], ["H", "2a", 0.9904, 0.4761, 0.6514], ["O", "2a", 0.0713, 0.0588, 0.7908], ["O", "2a", 0.0776, 0.4871, 0.5817], ["O", "2a", 0.3748, 0.4311, 0.0723], ["O", "2a", 0.3717, 0.2167, 0.7345], ["O", "2a", 0.4829, 0.0324, 0.1924], ["O", "2a", 0.8283, 0.2822, 0.2457], ["O", "2a", 0.8592, 0.4421, 0.7308], ["N", "2a", 0.4903, 0.3178, 0.3271], ["N", "2a", 0.7927, 0.0273, 0.4235]], "relaxed_in": "r²SCAN+rVV10", "starting_structure": "a measured one from the Crystallography Open Database"}, "values": {"mean_charges_e": {"C": 0.73, "H": 0.21, "O": -1.26, "N": -1.08}, "charges_of_unlike_sites_e": {"C1": 0.25, "C2": 0.52, "C3": 1.74, "C4": 0.23, "C5": 1.78, "C6": 0.26, "C7": 0.22, "C8": 0.22, "C9": 0.27, "C10": 1.78, "H1": 0.04, "H2": 0.07, "H3": 0.62, "H4": 0.12, "H5": 0.06, "H6": 0.14, "H7": 0.08, "H8": 0.13, "H9": 0.52, "H10": 0.14, "H11": 0.11, "H12": 0.09, "H13": 0.11, "H14": 0.11, "H15": 0.51, "H16": 0.08, "H17": 0.1, "H18": 0.65, "O1": -1.19, "O2": -1.25, "O3": -1.25, "O4": -1.28, "O5": -1.28, "O6": -1.28, "O7": -1.27}, "mean_basin_volumes_Å3": {"C": 6.6, "H": 4.6, "O": 16.5, "N": 8.2}}, "ground_state": {"method": "r²SCAN+rVV10", "program": "our DFT code", "energy_above_hull_meV_per_atom": 168, "magnetic_order": "none"}, "run_times": {"this_property": ["Our DFT code, r²SCAN+rVV10 single point with Bader charges (74 atoms, 72 k-points): 44 s on 16 vCPUs (AMD EPYC)."]}}